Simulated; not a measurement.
{"step": "Ni(CH3CH(CH2)NCHCHNCH(CH3)CH3)* → Ni* + CH3CH(CH2)NCHCHNCH(CH3)CH3*", "face": "δ-Ni₂Si(100)", "about": "Part of a network of reactions for the thermal atomic layer deposition of Ni2Si on itself. The slab was cut from the crystal at rev-vdW-DF2's lattice (a = 5.016, b = 3.715, c = 7.040 Å), and is 6.9 Å thick, with its lowest 44% of atoms held and Ni outermost. In rev-vdW-DF2 it had the lowest surface energy, by only 1 to 3%, of 57 endings of 9 low-index faces that aren't polar, each in its smallest cell, at chemical potentials midway between those of the film's equilibria with its two neighbouring solids. In rev-vdW-DF2's tests of this slab with Cl, CO and an adatom, a finer k-mesh than the energies' moved an energy of adsorption by up to 0.007 eV (0.5%), a wider cell (where the site was the same) by 0.009 eV (0.7%), and more held layers by 0.07 eV (5.0%), where the percentages are of those energies' mean size. The film is taken to be this form of the crystal, though it may grow in another, or be amorphous.", "method": "Plane-wave PAW DFT in our DFT code. rev-vdW-DF2 made the structures and vibrations, from starts that learned potentials proposed, and r²SCAN+rVV10, optB88-vdW and RPBE are single points on those structures. optB88-vdW is close kin to rev-vdW-DF2, so their agreement shows little, and RPBE has no dispersion, so it binds large fragments too weakly. A star marks what is adsorbed. Each fragment is alone in its cell on a clean face, where a film that grows is crowded and rough. Energies are electronic, with no zero-point energy unless they say so. The slab is Ni72Si36, with its lowest 48 atoms held, in a cell of 1.57 nm² by 25 Å, with a dipole correction. Its k-mesh is 2×2 shifted for structures and 2×2 shifted for energies, which are extrapolated from a Gaussian smearing of 0.2 eV. Each energy had a search for lower electronic states. rev-vdW-DF2's also tested for a magnet, and the other methods have spin only where it found one. Reactants and products are each at their lowest found, and apart, from runs that aren't among those timed here.", "search": "The learned potential PET-MAD began 64 scans, and refined the lowest.", "known_errors": ["Against 9 binding energies of H, O and small molecules on Ru, Rh and Ir, derived from measurements, the mean absolute error was 0.33 eV (29% of the mean size) in rev-vdW-DF2, 0.49 (43%) in r²SCAN+rVV10, 0.33 (29%) in optB88-vdW and 0.29 (25%) in RPBE. In rev-vdW-DF2, all of them were too strong. RPBE's error is mostly that of NH₃ and two alkanes, which it binds too weakly or not at all. In rev-vdW-DF2, 7 differences between them of over 0.2 eV (0.61 on average) were 25% off, and 100% had the right sign. So rev-vdW-DF2 missed our pass mark (0.2 eV and 25%, with differences under 50% off and 85% right in sign). Trends between faces are barely tested. No measured case had a halogen, a precursor or a large ligand, or was on Mo or a compound.", "In all 26 whole reactions that were checked against tabulated enthalpies (of metal halides, carbonyls and RuO₄), all four methods put the way from the gaseous precursor to the film too far uphill, by a mean 1.6 to 1.9 eV a molecule (47% to 57% of the mean size). Their spread doesn't show this error, and how it's shared among the steps is unknown.", "A random 162 steps were searched again on PET-MAD alone, about three times as hard and from another seed. In rev-vdW-DF2 its top was over 0.1 eV lower (about 14% of a typical barrier) in 24, and that much higher in 11. Only 10 of the lower ones were converged saddles that lead to the products, and those were at most 0.5 eV lower.", "As a test of the program alone, VASP made r²SCAN+rVV10 single points on the same structures for 1099 steps of smaller fragments without spin. Its barriers differed from our DFT code's by a mean 0.004 eV (0.6% of their mean size), and by at most 0.03."], "outcome": "Its barrier is unknown, which doesn't show that the step is slow. DFT converged no saddle on the lowest proposed path, and gave no sound estimate of its top.", "reaction_energy_eV": {"rev-vdW-DF2": 0.19, "r²SCAN+rVV10": 0.39, "optB88-vdW": 0.02, "RPBE": -0.12, "range": "0.51 eV, 283% of their mean size (0.37 eV without RPBE)", "signs": "differ, but only by RPBE's"}, "notes": ["Whatever has over nine atoms other than H is in a wider cell than the rest. Each energy is taken against its own cell's clean slab."], "run_times": ["a search for a fragment's poses with the learned potential PET-MAD (134 atoms): 2,059 s on 16 vCPUs (Intel Xeon).", "a search for a step's saddles with the learned potential PET-MAD (134 atoms): 2,627 s on 16 vCPUs (Intel Xeon).", "rev-vdW-DF2 search for a saddle and its ends in our DFT code, with the learned potential PET-MAD choosing the steps (134 atoms): 2,226 s on 16 vCPUs (Intel Xeon).", "rev-vdW-DF2 relaxation of a slab in our DFT code (108 atoms): 70 s on 16 vCPUs (AMD EPYC).", "rev-vdW-DF2 single point on a slab in our DFT code, with a search for lower electronic states, 2 runs (108 atoms): 65 to 739 s each on 16 vCPUs (AMD EPYC).", "r²SCAN+rVV10 single point on a slab in our DFT code, with a search for lower electronic states (108 atoms): 272 s on 16 vCPUs (AMD EPYC).", "optB88-vdW single point on a slab in our DFT code, with a search for lower electronic states (108 atoms): 76 s on 16 vCPUs (AMD EPYC).", "RPBE single point on a slab in our DFT code, with a search for lower electronic states (108 atoms): 70 s on 16 vCPUs (AMD EPYC).", "rev-vdW-DF2 relaxation of a held top in our DFT code, with the learned potential PET-MAD choosing the steps (134 atoms): 324 s on 16 vCPUs (Intel Xeon)."]}